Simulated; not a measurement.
{"material": "amorphous Al₆₁Si₂₃Y₁₆ oxide", "nominal_atomic_percent": {"Al": 23.33, "O": 61.76, "Si": 8.8, "Y": 6.12}, "how_its_cells_were_made": "The learned potential PET-MAD-S 1.6 cooled 6 melts of about 102 atoms (starting temperature 3800 to 4100 K) at 83 to 91 K/ps, with its pressure corrected to DFT's, to 45% of their starting temperature, and then to 300 K in a few ps. VASP, in r²SCAN+rVV10 without spin, then relaxed each glass's atoms and volume at 0 K. Springs kept the hot anions from pairing. So fast a quench leaves more disorder than a real glass has, and the composition may really crystallise or unmix.", "cell": "Number 2 of 6. One cell's values scatter about the glass's.", "atoms_in_the_cell": {"Al": 24, "O": 63, "Si": 9, "Y": 6}, "structure": {"method": "A learned potential's quench, last relaxed in r²SCAN+rVV10 by our DFT code.", "cubic_cell_side_angstrom": 10.679, "positions_angstrom": {"Al": [[4.71, 2.14, 1.8], [1.2, 3.98, 1.72], [9.6, 9.84, 1.71], [3.13, 8.13, 6.31], [7.44, 9.81, 6.55], [5.14, 4.28, 3.65], [4.61, 10.63, 6.61], [9.83, 6.14, 2.78], [8.72, 1.99, 5.23], [9.68, 2.38, 0.69], [5.91, 3.41, 9.79], [7.4, 7.7, 1.3], [2.45, 6.64, 8.64], [8.32, 8.77, 8.99], [1.15, 8.64, 10.54], [7.96, 6.38, 7.44], [0.1, 1.38, 3.43], [7.5, 2.49, 2.88], [0.28, 8.44, 7.64], [2.61, 2.78, 4.24], [7.41, 4.69, 1.32], [10.37, 0.54, 6.59], [0.3, 8.92, 4.51], [7.34, 1.32, 8.25]], "O": [[9.75, 7.81, 8.68], [6.16, 10.68, 7.4], [10.64, 10.16, 3.18], [10.61, 7.4, 3.72], [3.03, 10.03, 7.19], [10.36, 8.56, 0.76], [8.05, 10.45, 9.13], [2.19, 3.88, 0.28], [9.41, 4.83, 3.79], [2.44, 3.4, 5.9], [6.41, 1.76, 9.77], [0.33, 5.55, 1.62], [9.03, 5.22, 8.48], [8.41, 6.25, 1.62], [9.26, 0.65, 0.81], [6.45, 2.64, 7.29], [0.31, 2.45, 1.88], [5.01, 9.62, 10.4], [7.55, 7.83, 10.23], [5.72, 7.15, 1.29], [8.33, 3.22, 1.38], [10.53, 1.54, 5.22], [8.96, 1.71, 3.46], [3.48, 6.52, 5.53], [2.04, 8.76, 4.77], [6.65, 4.18, 2.83], [4.18, 2.82, 3.33], [8.75, 2.36, 8.66], [0.31, 3.51, 7.76], [1.11, 9.48, 8.94], [7.94, 9.22, 1.89], [8.55, 0.63, 6.58], [3.78, 0.8, 1.25], [4.37, 3.77, 8.94], [2.45, 9.49, 0.64], [4.55, 1.47, 5.77], [2.3, 5.09, 7.82], [1.32, 7.02, 9.93], [4.68, 9.08, 5.68], [6.75, 4.85, 10.41], [7.63, 8.28, 7.44], [6.33, 1.55, 1.97], [0.93, 0.95, 7.7], [3.03, 0.59, 9.45], [10.13, 3.77, 10.24], [8.72, 6.23, 5.92], [5.32, 4.03, 5.38], [6.31, 6.0, 7.89], [1.9, 4.15, 3.33], [7.14, 9.55, 4.88], [6.95, 2.15, 4.7], [3.31, 7.8, 2.57], [0.47, 5.14, 5.74], [4.97, 10.02, 3.27], [5.8, 7.57, 3.76], [8.92, 3.57, 5.99], [4.72, 3.48, 0.62], [4.27, 5.58, 2.97], [10.46, 9.43, 6.21], [3.69, 5.9, 10.08], [1.92, 1.26, 3.69], [3.92, 7.44, 8.0], [1.62, 7.52, 7.19]], "Si": [[5.82, 2.5, 5.83], [5.7, 9.1, 4.35], [3.59, 4.28, 10.33], [9.51, 4.93, 5.39], [1.37, 4.23, 6.79], [9.64, 3.67, 8.65], [3.66, 10.43, 0.02], [2.04, 0.01, 8.31], [4.74, 7.08, 2.6]], "Y": [[2.12, 6.32, 3.93], [10.01, 6.17, 10.34], [2.87, 10.01, 2.98], [4.48, 5.2, 7.03], [5.45, 7.18, 9.6], [6.95, 0.13, 0.43]]}}, "density": {"method": "The volume that VASP's r²SCAN+rVV10 gave after the learned potential's quench.", "known_error": "It was 4% from the measured density (root mean square) in 45 oxide glasses and dense films.", "g_per_cm3": 3.33}, "thermal_conductivity": {"method": "Calculated by the harmonic theory of Allen and Feldman, in r²SCAN+rVV10 without spin, by our plane-wave PAW DFT code. That relaxed the cell's atoms again at its volume, to 0.003 eV/Å, and found its force constants by perturbation theory, at 500 eV and Γ. They were interpolated to 4×4×4 wavevectors, with the long-ranged forces of the Born charges. A mode's diffusivity sums its couplings to the others by the heat flux, and we gave that sum's delta function a Gaussian's standard deviation of 1.4 meV, which is four spacings of the lower half of the modes. The modes have Bose–Einstein statistics, and the structure is frozen at every temperature. Anharmonicity, the long free paths of sound waves, any electrons' heat and a film's interfaces are left out.", "known_error": "It usually reads low, and it failed its check on films. For about 55 bulk oxide glasses at room temperature, it gave a median 0.8 of the measured value, and 0.65 to 1.1 for eight in ten. About a quarter of those were measured as diffusivities, which we multiplied by our own heat capacities. For 19 oxide and nitride films the median was 0.8 too, but that range was 0.5 to 1.6, and it predicted the changes between one laboratory's films no better than assuming none. In–Zn and In–Ga–Zn oxides read 0.45 to 0.75, and no oxide of Hf or Zr could be checked. Other temperatures are nearly unchecked, and the cold values can be much lower still, as Si₃N₄'s was at 100 K.", "at_300_k_w_per_m_k": 1.05, "along_x_y_and_z_at_300_k_w_per_m_k": [1.06, 1.01, 1.08], "by_temperature_w_per_m_k": {"100 K": 0.457, "150 K": 0.681, "200 K": 0.844, "250 K": 0.962, "300 K": 1.05, "400 K": 1.16, "500 K": 1.23, "600 K": 1.27}}, "dielectric_response": {"method": "Perturbation theory in r²SCAN+rVV10 by our DFT code, on a shifted 2×2×2 mesh, with the ions' part from the harmonic modes at Γ. One soft mode can dominate that part in a cell.", "known_error": "These weren't themselves checked against measurements. In 356 oxide cells both constants were a median 2% above those of a method in VASP, whose static constant erred by about 25% against measured oxides. That one was 1.6 to 1.8 times too high for five of nine films with much La or Zr, and only 0.4 to 0.6 of the four highest measured constants, those of Nb₂O₅, SrTa₂O₆, LaLuO₃ and a bismuth borate.", "electronic_dielectric_constant": 2.83, "static_dielectric_constant": 8.15, "mean_born_charges_e": {"Al": 2.75, "O": -1.84, "Si": 3.14, "Y": 3.6}}, "run_times": ["r²SCAN+rVV10 relaxation, perturbation theory with a field and Allen–Feldman sums in our DFT code (102 atoms): 398 s on 16 vCPUs (AMD EPYC)."]}